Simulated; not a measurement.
{"formula": "Ca3Au9Zn2", "space_group": "Immm", "property": "orbital make-up of the electronic states", "method": {"name": "r²SCAN, with Löwdin's projections of the states", "program": "our DFT code", "known_error": "In our tests on 61 crystals, our DFT code and VASP agreed within 0.05 eV on a centre and 1 point on a share nine times in ten, but another choice of orbitals often changes a share by 10 to 60% of itself, and typically moves a centre by 0.1 eV, or by 0.3 for an early metal's d and 0.7 for a metal's p."}, "notes": ["Our DFT code projects the states on free atoms' orbitals, made orthogonal by Löwdin's method, and our own script averages over energy, so counts and shares are approximate.", "A shell's centre is the mean energy of the middle 80% of its filled states, over all its element's atoms, and its marks are the means around their 10% and 90% points. Its count includes its share of the bonds, so a formally empty shell has one too.", "In our tests against measurement (in arXiv:1505.05245 and arXiv:2007.11150), r²SCAN put the d states of Zn and Cd 1.6 to 3.2 eV too high.", "Energies are from the Fermi level, and states are counted down to −12 eV, or −17 for Zn 3d. A shell may have gaps between its marks, so its centre is a mean and needn't be a level. Weight in a distant band can pull a mark far out, and the centre too.", "Densities of states are of both spins, and are converged to about 5%, except beside narrow peaks and in dips. Those at the Fermi level are averaged over about 0.1 eV, so beside a steep edge they take in its tail.", "The empty d shell of Ca is projected on for the shares, and not for the counts.", "The d shell of Ca is wide enough to take in part of the neighbours' states, so its weight at the Fermi level can be too high.", "These states are calculated without spin–orbit coupling, which would split Au 5d."], "caution": "Some of these results are doubtful; see the notes after them.", "values": {"filled_shells": {"Au 5d": {"electrons_per_atom": 9.8, "centre_eV": -4.58, "lower_mark_eV": -6.0, "upper_mark_eV": -2.9}, "Zn 3d": {"electrons_per_atom": 10.0, "centre_eV": -7.68, "lower_mark_eV": -7.8, "upper_mark_eV": -6.7}}, "states_at_the_fermi_level_per_eV_per_atom": 0.34, "mean_states_per_eV_per_atom_in_ranges_from_the_fermi_level": {"−1.5 to 0 eV": 0.28, "−0.3 to 0 eV": 0.31, "0 to 0.3 eV": 0.36, "0 to 1.5 eV": 0.39}, "shares_at_the_fermi_level_percent": {"Ca 3d": 21, "Au 5d": 12, "the rest": 67}, "states_at_the_fermi_level_per_eV_per_atom_of_its_element": {"Ca 3d": 0.33, "Au 5d": 0.064, "Zn 3d": 0.005}}, "structure": {"cell": {"a": 4.206, "b": 10.569, "c": 12.974}, "sites": [["Ca", "2a", 0, 0, 0], ["Ca", "4i", 0, 0, 0.3032], ["Au", "2d", 0.5, 0, 0.5], ["Au", "8l", 0, 0.2933, 0.1276], ["Au", "8l", 0, 0.3724, 0.3405], ["Zn", "4h", 0, 0.2145, 0.5]], "relaxed_in": "r²SCAN", "starting_structure": "a calculated one from the Alexandria database"}, "ground_state": {"method": "r²SCAN", "program": "our DFT code", "energy_above_hull_meV_per_atom": 39, "magnetic_order": "none"}, "notes_on_the_results": {"notes": ["Within 1.5 eV of the Fermi level the density of states, per eV and atom and averaged over about 0.1 eV, is highest (0.44) at the upper end of that range. Within 1.5 eV of the Fermi level it is lowest (0.24) at −0.50 eV.", "The rest of the states lies in shells that aren't named, such as most elements' outer s, or in no orbital, as between the atoms. At the Fermi level it is so large that the named shells are a poor description. Most metals' empty p shells aren't projected on, so their neighbours' counts and shares take in part of that weight."]}, "run_times": {"this_property": ["Our DFT code, r²SCAN single point with density of states, 2 runs (14 atoms, 9×9×9 k-mesh, 17×17×17 k-mesh for the density of states): 1.7 to 2.0 min each on 16 vCPUs (AMD EPYC).", "Of these, the runs added for the analysis of the shells (methods run: r²SCAN) used 33 vCPU-minutes.", "Of these, the runs added for the analysis of the Fermi level (methods run: r²SCAN) used 27 vCPU-minutes.", "A calculation may also rest on runs that weren't added for it."]}}